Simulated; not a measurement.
{"formula": "Cu3ZrSe4", "space_group": "P-43m", "property": "Bader charges", "method": {"name": "r²SCAN, with Bader's analysis of the density", "program": "our DFT code", "known_error": "In our tests on over 100 crystals, our DFT code's and VASP's mean charges of an element differed by 0.01 e in the median, and by about 0.3 e at most, in perchlorates, where our DFT code's match a calculation with all the electrons."}, "notes": ["A Bader charge is not an oxidation state: in a salt it's usually smaller, and in an alloy it also counts how the atoms share the space.", "Our own script averages the atoms' charges, and gives any maximum of the density on a bond between two like atoms of a non-metal or metalloid to those atoms.", "Electrons between the atoms, as in an electride, count as an atom's unless the density has a maximum there."], "values": {"mean_charges_e": {"Cu": 0.34, "Zr": 1.79, "Se": -0.71}, "mean_basin_volumes_Å3": {"Cu": 15.6, "Zr": 13.7, "Se": 31.3}}, "structure": {"cell": {"a": 5.705}, "sites": [["Cu", "3c", 0, 0.5, 0.5], ["Zr", "1b", 0.5, 0.5, 0.5], ["Se", "4e", 0.2434, 0.2434, 0.2434]], "relaxed_in": "r²SCAN", "starting_structure": "a calculated one from the Alexandria database"}, "ground_state": {"method": "r²SCAN", "program": "our DFT code", "energy_above_hull_meV_per_atom": 88, "magnetic_order": "none"}, "run_times": {"this_property": ["Our DFT code, r²SCAN single point with Bader charges (8 atoms, 500 k-points): 19 s on 4 vCPUs (AMD EPYC)."]}}